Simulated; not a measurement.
{"formula": "CsLiCe2S4", "space_group": "Cmcm", "property": "a calculation that gave no result", "of": {"calculation": "an absorption spectrum", "settings": {"gap": "HSE06", "wavelength": 589, "thickness": 500}}, "method": {"name": "an absorption spectrum, for the crystal as relaxed in r²SCAN+rVV10", "program": "dft"}, "notes": ["The remaining notes are on the crystal's structure and ground state.", "r²SCAN leaves the 4f electron of trivalent Ce at the Fermi level, which can make an insulator a metal. A partly filled 4f shell has several states in r²SCAN, and a calculation can end in one that is up to 0.1 eV per atom above the lowest.", "Beside the open 4f shell of trivalent Ce, Eu or Yb, the gap in r²SCAN+rVV10 usually opens at the 4f levels, and was 4 to 8 times too narrow in our tests on five oxides.", "r²SCAN+rVV10 can choose the wrong magnetic order, or give one to a crystal that really has none."], "caution": "The crystal's structure or ground state is in some doubt; see the notes after the results.", "structure": {"cell": {"a": 4.222, "b": 14.245, "c": 14.386}, "sites": [["Cs", "4c", 0, 0.1047, 0.25], ["Li", "4c", 0, 0.8285, 0.25], ["Ce", "8f", 0, 0.3664, 0.0588], ["S", "4a", 0, 0, 0], ["S", "4c", 0, 0.4115, 0.25], ["S", "8f", 0, 0.2572, 0.6058]], "relaxed_in": "r²SCAN+rVV10", "starting_structure": "a calculated one from the Alexandria database"}, "ground_state": {"method": "r²SCAN+rVV10", "program": "dft", "energy_above_hull_meV_per_atom": 0, "magnetic_order": "antiferromagnetic", "kind_of_order_is_decided_in_this_method": false}, "notes_on_the_results": {"notes": ["The electrons settled in another state when the spectrum was calculated.", "The remaining notes are on the crystal's structure and ground state.", "The magnetic order is undecided, since the states that were compared may fill their orbitals differently."]}, "run_times": {"this_calculation": ["r²SCAN+rVV10 single point with independent-particle optics (16 atoms, 96 k-points, 126 empty bands, k·p interpolation between the k-points, spin-polarised): 31 min on 16 vCPUs (Intel Xeon)."]}}